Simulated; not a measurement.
{"formula": "TlNO2", "space_group": "P3_121", "property": "piezoelectric response", "method": {"name": "r²SCAN, from the Berry phases and stresses of strained cells, the Born charges and the vibrations at Γ, at 0 K", "program": "dft", "known_error": "In our tests of r²SCAN on three crystals like wurtzite, d₃₃ was 2 to 20% from the measured one, and a soft crystal's coefficients, or those whose electrons' and atoms' parts largely cancel, can be much further off."}, "notes": ["The coefficients are the independent ones of one domain, in Voigt's notation, with x along a and y in the plane of a and b. e is for a held strain, and d for a free crystal. Both change sign in the inverted crystal.", "The values leave out spin–orbit coupling.", "The remaining notes are on the crystal's structure and ground state.", "The gap in r²SCAN is typically 20 to 30% too narrow, by our tests."], "structure": {"cell": {"a": 5.564, "c": 7.343}, "sites": [["Tl", "3a", 0.2953, 0, "1/3"], ["N", "3b", 0.3103, 0, "5/6"], ["O", "6c", 0.123, 0.4933, 0.0475]], "relaxed_in": "r²SCAN", "starting_structure": "a calculated one from the Materials Project"}, "values": {"largest_longitudinal_e_C_per_m2": 0.14, "largest_longitudinal_d_pC_per_N": 6.9, "largest_shear_d_pC_per_N": 14.7, "size_of_hydrostatic_d_pC_per_N": 0.0, "largest_longitudinal_g_mV_m_per_N": 40.6, "largest_thickness_coupling_k2_percent": 0.3, "largest_shear_thickness_coupling_k2_percent": 1.3, "largest_clamped_film_e31f_C_per_m2": 0.24, "largest_harvesting_figure_GPa": 0.34, "e_C_per_m2": {"e11": -0.14, "e14": 0.06}, "d_pC_per_N": {"d11": -6.9, "d14": 7.3}, "elastic_constants_GPa": {"C11": 40.3, "C12": 19.5, "C13": 18.9, "C33": 42.5, "C44": 8.8, "C14": 0.0}}, "ground_state": {"method": "r²SCAN", "program": "dft", "energy_above_hull_meV_per_atom": 143, "magnetic_order": "none"}, "notes_on_the_results": {"notes": ["The longitudinal e is largest in size along a, at −0.14 C/m². Of that, +0.10 comes from the electrons with the atoms held, and −0.24 from the atoms' shifts, to which the vibration at 72 cm⁻¹ (55% O, 25% N and 21% Tl, by kinetic energy) gives −0.18.", "A plate's most nearly longitudinal thickness vibration has a coupling k² of up to 0.3%, with the plate's normal along a. Along it, the static permittivity with the cell held is 19.0, and the stiffness against stretching is 40 GPa. A shear thickness vibration's k² is up to 1.3%, with the normal along (x, y, z) = (0.00, −0.98, 0.18). Its motion is along (x, y, z) = (1.00, 0.00, 0.00), with an e of 0.15 C/m² in size and a stiffness at zero field of 10.4 GPa. The static permittivity along that normal is 19.3.", "In a film that its substrate holds in the plane, the transverse coefficient e₃₁,f, which is the charge on its faces for a stretch in the plane, is up to 0.24 C/m² in size, with the film's normal along a. With that normal, e₃₁,f is +0.24 C/m² for a stretch along (x, y, z) = (0.00, 0.94, 0.35), against +0.04 for one across that. Of the +0.24, −0.04 comes from the electrons with the atoms held, and +0.28 from the atoms' shifts, which follow the vibration at 72 cm⁻¹ (55% O, 25% N and 21% Tl, by kinetic energy). The harvesting figure e₃₁,f²/ε is up to 0.34 GPa, with the normal along a, where the film's relative permittivity is 19.0.", "In size, the largest longitudinal d is 6.9 pC/N, along a. The largest voltage coefficient g of a plate with electrodes on its faces, which is d over the free crystal's permittivity, both along its normal, is 40.6 mV m/N, along a. The largest shear coefficient of any cut is 14.7 pC/N in size, with the field along (x, y, z) = (0.00, −0.97, 0.24), and the shear in a plane that contains the field. The crystal isn't polar, so an equal pressure on all sides gives no polarisation."]}, "run_times": {"this_property": ["r²SCAN DFPT Γ-point phonons, permittivity and Born charges with their ground state (12 atoms, 100 k-points, further k-points of its own for the field's response): 35 s on 16 vCPUs (AMD EPYC).", "r²SCAN single point with Berry-phase polarisation, 5 runs (12 atoms, 180 k-points): 8 to 13 s each on 4 vCPUs (AMD EPYC), summing to 58 s.", "Together these used 13 vCPU-minutes."]}}